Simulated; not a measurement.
{"formula": "HoIrSi3", "space_group": "I4mm", "property": "Seebeck coefficient against doping and temperature", "of": {"carriers": "holes"}, "method": {"name": "Boltzmann equation at a constant relaxation time, on r²SCAN's bands with spin–orbit coupling", "program": "VASP 6.6.1 and BoltzTraP2 26.3.1", "known_error": "In our tests on six undoped semimetals at 300 K, it had the wrong sign in four, and missed the measured coefficients by 9 to 177 μV/K. In later tests with our DFT code on ScAs and WSi₂, whose bands overlap by over 1 eV, it had the right signs, and missed their small coefficients by up to 7 μV/K. Our only test on a doped crystal whose bands overlap by over 0.1 eV in r²SCAN was Cu₃SbSe₄, which is really a semiconductor, and there it missed measured coefficients by up to 340 μV/K."}, "notes": ["The bands are VASP's, with its own PAW files, since our DFT code can't give spin–orbit coupling with the PAW files that we made to hold 4f in the core. So their gap without the coupling can differ from the ground state's.", "Each mass is that of one parabolic band with as many holes and the same conductivity or Seebeck coefficient. Those are of the holes alone, and count the undoped crystal's own among them.", "The values without an axis are for grains of all orientations side by side.", "While one sign of carrier conducts, the coefficient depends on how the relaxation time changes with energy, and not on its length. The second set of values has scattering in proportion to the density of states, which in doped crystals missed measurements by more, nearly always falling short, and sometimes had the wrong sign. Among undoped semimetals it had the measured sign in CoSi, NbP, NbAs, TaAs and ScAs, but on r²SCAN's bands not in Fe₂VAl.", "Doping only moves the Fermi level in the static crystal's bands, which is crude at 10²¹ per cm³. Phonon drag and polarons are left out, and whether the crystal can be so doped or so heated isn't calculated.", "The remaining notes are on the crystal's structure and ground state.", "Ho is calculated as trivalent, with its 4f electrons held in the core, so their moment and levels are left out. Its PAW file is pslibrary's, regenerated with an added f projector that was set by agreement with VASP.", "The ground state's values with spin–orbit coupling are our DFT code's without it, plus the changes that VASP finds in r²SCAN, since our DFT code can't add it with our PAW files that hold 4f electrons in the core."], "caution": "Some of these results are doubtful; see the notes after them.", "values": {"net_doping_per_cm3": [1e+18, 1e+19, 1e+20, 1e+21], "seebeck_coefficient_microvolt_per_K": {"300 K": [2, 2, 2, 2], "600 K": [3, 3, 3, 4], "900 K": [4, 4, 4, 5]}, "seebeck_coefficient_with_scattering_by_density_of_states_microvolt_per_K": {"300 K": [7, 7, 7, 5], "600 K": [10, 10, 10, 9], "900 K": [14, 14, 14, 11]}, "seebeck_coefficient_by_axis_microvolt_per_K": {"a": {"300 K": [1, 1, 2, 2], "600 K": [1, 1, 2, 3], "900 K": [1, 1, 1, 2]}, "c": {"300 K": [4, 3, 3, 3], "600 K": [7, 7, 7, 7], "900 K": [11, 11, 11, 11]}}, "conductivity_over_relaxation_time_1e18_per_ohm_m_s": {"300 K": [340, 340, 340, 350], "600 K": [350, 350, 350, 350], "900 K": [350, 350, 350, 350]}, "conductivity_over_relaxation_time_by_axis_1e18_per_ohm_m_s": {"a": {"300 K": [340, 350, 350, 350], "600 K": [350, 350, 350, 350], "900 K": [350, 350, 350, 350]}, "c": {"300 K": [340, 340, 340, 350], "600 K": [340, 340, 340, 350], "900 K": [340, 340, 340, 350]}}, "undoped_seebeck_coefficient_microvolt_per_K": {"300 K": 2, "600 K": 3, "900 K": 4}, "undoped_seebeck_coefficient_with_scattering_by_density_of_states_microvolt_per_K": {"300 K": 7, "600 K": 10, "900 K": 14}, "undoped_seebeck_coefficient_by_axis_microvolt_per_K": {"a": {"300 K": 1, "600 K": 1, "900 K": 1}, "c": {"300 K": 4, "600 K": 7, "900 K": 11}}, "undoped_conductivity_over_relaxation_time_1e18_per_ohm_m_s": {"300 K": 340, "600 K": 350, "900 K": 350}, "undoped_conductivity_over_relaxation_time_by_axis_1e18_per_ohm_m_s": {"a": {"300 K": 340, "600 K": 350, "900 K": 350}, "c": {"300 K": 340, "600 K": 340, "900 K": 340}}, "undoped_carriers_of_each_sign_per_cm3": {"300 K": 3.4e+21, "600 K": 3.5e+21, "900 K": 3.5e+21}, "fermi_level_below_the_valence_band_top_eV": {"300 K": [0.69, 0.69, 0.7, 0.76], "600 K": [0.69, 0.69, 0.7, 0.77], "900 K": [0.7, 0.7, 0.7, 0.77]}, "conductivity_mass_in_electron_masses": {"300 K": [0.66, 0.66, 0.66, 0.64], "600 K": [0.66, 0.66, 0.66, 0.64], "900 K": [0.65, 0.65, 0.65, 0.64]}, "seebeck_mass_in_electron_masses": {"300 K": [1.3, 1.3, 1.3, 1.2], "600 K": [1.2, 1.2, 1.2, 1.2], "900 K": [1.1, 1.1, 1.1, 1.1]}, "highest_power_factor_over_relaxation_time_1e10_W_per_m_K2_s": {"300 K": 0.19, "600 K": 0.57, "900 K": 0.95}, "doping_at_that_power_factor_per_cm3": {"300 K": 7e+20, "600 K": 1e+21, "900 K": 1e+21}, "seebeck_coefficient_at_that_power_factor_microvolt_per_K": {"300 K": 2, "600 K": 4, "900 K": 5}, "overlap_of_these_bands_eV": 1.96}, "structure": {"cell": {"a": 4.156, "c": 9.771}, "sites": [["Ho", "2a", 0, 0, 0], ["Ir", "2a", 0, 0, 0.3451], ["Si", "2a", 0, 0, 0.5821], ["Si", "4b", 0, 0.5, 0.232]], "relaxed_in": "r²SCAN", "starting_structure": "a calculated one from the Materials Project"}, "ground_state": {"method": "r²SCAN", "program": "our DFT code", "energy_above_hull_meV_per_atom": 15, "magnetic_order_without_4f_moments": "none"}, "notes_on_the_results": {"notes": ["The undoped crystal's own electrons and holes change the coefficient by 10 μV/K or more up to 10²¹ per cm³ at 300 K, up to 10²¹ at 600 K and up to 10²¹ at 900 K, and the second set's often at heavier doping and lower temperature too. Those values hang on the overlap, and on giving electrons and holes the same relaxation time. In our DFT code and without spin–orbit coupling, HSE06 gives these bands no gap.", "The bands have an overlap of 1.96 eV, against an overlap of 1.92 eV without spin–orbit coupling. A narrow gap or an overlap can change much with the method, and these results with it. The 4f electrons of Ho are held in the core. That leaves out their moments, which would scatter the carriers, and their levels, which may lie in the gap and trap them.", "Within 0.3 eV of their top, the valence bands have maxima at a point near k = (0.04, 0.04, 1) (one valley, in one spin–orbit branch), at a point near k = (0.25, 0, 1) (4 valleys, in one spin–orbit branch, 0.07 eV lower) and at a point near k = (0.26, 0, 0.99) (4 valleys, in one spin–orbit branch, 0.13 eV lower). Here k is in the reciprocal axes of the conventional cell. Valleys with a barrier of under 15 meV between them count as one. Where the coupling parts the spins, a valley that is named for a point may lie beside it.", "BoltzTraP2 interpolated the bands from 817 k-points that symmetry leaves distinct, and misses further points in and around the overlap by about 4 meV.", "If the real crystal has a gap, even HSE06 may leave it too narrow or closed, since the structure was relaxed without one, which can move the bonds that set it.", "The undoped values hang on the overlap, and the coefficient above all on the assumption that electrons and holes have the same relaxation time.", "The highest power factor is sought among the dopings of 10¹⁷ to 10²¹ per cm³ that give the coefficient the carriers' own sign, and leave the Fermi level within 0.5 eV of the overlap. At 600 and 900 K it is still rising at one of those limits. At 300, 600 and 900 K its coefficient is under 100 μV/K in size, so the carriers' own conduction of heat would leave a poor thermoelectric."]}, "run_times": {"this_property": ["VASP, r²SCAN single point, 2 runs (5 atoms): 29 s (75 k-points, light settings) and 86 s (512 k-points) on 4 vCPUs (AMD EPYC).", "VASP, r²SCAN single point with band energies (5 atoms, 512 k-points, bands at 153 k-points): 2.3 min on 4 vCPUs (AMD EPYC).", "VASP, r²SCAN+SOC single point with band energies, 4 runs (5 atoms, 600 k-points): from 9.7 min (bands at 60 k-points) to 19 min (bands at 262 k-points) on 16 vCPUs (AMD EPYC), summing to 59 min.", "BoltzTraP2, band interpolation and Boltzmann transport (5 atoms, 12 bands, 817 irreducible k-points): 64 s on 4 vCPUs (AMD EPYC).", "BoltzTraP2, band interpolation and search for valleys (5 atoms, 12 bands, 817 irreducible k-points): 54 s on 4 vCPUs (AMD EPYC).", "Together these used 16 vCPU-hours."]}}